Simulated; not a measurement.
{"formula": "YRh2Ga3", "space_group": "P6/mmm", "property": "electric field gradients and quadrupole couplings", "method": {"name": "r²SCAN", "program": "dft", "known_error": "In our tests on 74 crystals, 83 quadrupole couplings of various elements lay typically 10% from the measured ones, and within 25% four times in five, though small ones can be far off."}, "notes": ["The gradients are for atoms at rest. Vzz is the tensor's principal value of largest size. A coupling is the size of eQVzz/h, for the isotope's tabulated quadrupole moment Q (Stone, IAEA, INDC(NDS)-0833, 2021)."], "caution": "Some of these results are doubtful; see the notes after them.", "structure": {"cell": {"a": 5.345, "c": 4.098}, "sites": [["Y", "1a", 0, 0, 0], ["Rh", "2c", "1/3", "2/3", 0], ["Ga", "3g", 0.5, 0, 0.5]], "relaxed_in": "r²SCAN", "starting_structure": "a calculated one from the Alexandria database"}, "values": {"sites": {"Y": {"Vzz_1e21_V_per_m2": 11.1, "asymmetry": 0.0}, "Rh": {"Vzz_1e21_V_per_m2": 7.64, "asymmetry": 0.0}, "Ga": {"Vzz_1e21_V_per_m2": -11.2, "asymmetry": 0.62, "Vzz_axis": "along c", "isotope": "69Ga", "quadrupole_coupling_size_MHz": 46.3, "highest_NQR_line_MHz": 24.6}}}, "ground_state": {"method": "r²SCAN", "program": "dft", "energy_above_hull_meV_per_atom": 62, "magnetic_order": "none"}, "notes_on_the_results": {"notes": ["By Löwdin's projections, Ga's p orbital along the axis of Vzz holds 0.91 electrons, and the two across it 0.69 each on average. These counts move charge from anions to cations, so they compare only between sites with like neighbours, and to about 0.03 electron. In our tests such counts followed large changes of a gradient, but not always those of about 10%.", "At Y and Rh, a coarser mesh of k-points may change the gradient by up to a quarter, or by 0.04 × 10²¹ V/m² where it is small."]}, "run_times": {"this_property": ["r²SCAN single point with electric field gradients, 2 runs (6 atoms): 18 s (2,304 k-points) and 23 s (4,500 k-points) on 4 vCPUs (AMD EPYC).", "r²SCAN single point (6 atoms, 972 k-points): 13 s on 4 vCPUs (AMD EPYC).", "Together these used 3.6 vCPU-minutes."]}}